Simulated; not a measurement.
{"step": "Ti(NH)Br3* → TiBr3* + NH*", "face": "TiN(100)", "about": "Part of a network of reactions for the thermal atomic layer deposition of TiN on itself. The slab was cut from the crystal at rev-vdW-DF2's lattice (a = 4.230 Å), and is 6.4 Å thick, with its lowest 50% of atoms held and N and Ti outermost. In rev-vdW-DF2 it had the lowest surface energy of 6 endings with the film's own formula, of 6 low-index faces that aren't polar, each in its smallest cell. In rev-vdW-DF2's tests of this slab with Cl, CO and an adatom, a finer k-mesh than the energies' moved an energy of adsorption by up to 0.03 eV (1.4%), a wider cell (where the site was the same) by 0.010 eV (0.5%), and more held layers by 0.12 eV (6.2%), where the percentages are of those energies' mean size. Its low work function can bring the program's warning of density in the vacuum, but 7.5 Å more vacuum moved the energies of NH₃, NH₂ and Br by under 0.001 eV (0.1% of their binding). Vibrations are taken on a rigid slab, so by the reduced mass the stretch of a bond to one of its N, other than H's, can be a quarter or more too low.", "method": "Plane-wave PAW DFT in our DFT code. rev-vdW-DF2 made the structures and vibrations, from starts that learned potentials proposed, and r²SCAN+rVV10, optB88-vdW and RPBE are single points on those structures. optB88-vdW is close kin to rev-vdW-DF2, so their agreement shows little, and RPBE has no dispersion, so it binds large fragments too weakly. A star marks what is adsorbed. Each fragment is alone in its cell on a clean face, where a film that grows is crowded and rough. Energies are electronic, with no zero-point energy unless they say so. The slab is Ti48N48, with its lowest 48 atoms held, in a cell of 1.07 nm² by 22.5 Å, with a dipole correction. Its k-mesh is 2×2 shifted for structures and 3×3 for energies, which are extrapolated from a Gaussian smearing of 0.2 eV. Each energy had a search for lower electronic states. rev-vdW-DF2's also tested for a magnet, and the other methods have spin only where it found one. Wavenumbers are with the slab held still, so by the reduced mass the stretch of a bond to one of its atoms is too low, by up to about half where that atom is much the lighter. Reactants and products are each at their lowest found, and apart, from runs that aren't among those timed here. Atoms count as bonded within 1.22 times the sum of their covalent radii plus 0.1 Å, and hollows of different stacking aren't told apart.", "search": "The learned potential PET-MAD began 18 scans and 40 guesses with the bonds half made, and refined the lowest, which it also tried at 24 other places. Another learned potential climbed from 32 copies of the lowest tops. DFT tried 1 of the lowest paths, and a lower one may exist. Moves between sites and conformers are taken to be faster than the step. One calculator jumped between all these structures, which is the likely cause of any warning on its trajectory's energy.", "known_errors": ["Against 15 barriers of small molecules on Ru, Rh, Ir and NiAl, derived from measurements (three are those of functionals that match molecular beams, one of them RPBE), the mean absolute error was 0.41 eV (46% of the mean size) in rev-vdW-DF2, 0.50 (55%) in r²SCAN+rVV10, 0.35 (39%) in optB88-vdW and 0.16 (18%) in RPBE. On average rev-vdW-DF2 put the 7 from the gas 0.56 eV (77%) too low, the 5 splittings on the surface 0.29 eV (31%) too low and the 3 recombinations 0.28 eV (22%) too high. In rev-vdW-DF2, 29 differences between them of over 0.2 eV (0.87 on average) were 58% off, and 86% had the right sign. So rev-vdW-DF2 missed our pass mark (0.2 eV and 25%, with differences under 50% off and 85% right in sign). RPBE met it. Trends between faces are barely tested. No measured case had a halogen, a precursor or a large ligand, or was on Mo or a silicide.", "In all 26 whole reactions that were checked against tabulated enthalpies (of metal halides, carbonyls and RuO₄), all four methods put the way from the gaseous precursor to the film too far uphill, by a mean 1.6 to 1.9 eV a molecule (47% to 57% of the mean size). Their spread doesn't show this error, and how it's shared among the steps is unknown.", "A random 162 steps were searched again on PET-MAD alone, about three times as hard and from another seed. In rev-vdW-DF2 its top was over 0.1 eV lower (about 14% of a typical barrier) in 24, and that much higher in 11. Only 10 of the lower ones were converged saddles that lead to the products, and those were at most 0.5 eV lower.", "As a test of the program alone, VASP made r²SCAN+rVV10 single points on the same structures for 1099 steps of smaller fragments without spin. Its barriers differed from our DFT code's by a mean 0.004 eV (0.6% of their mean size), and by at most 0.03."], "outcome": "The top is a saddle that was converged on DFT's forces, with a negative curvature along its mode. DFT relaxations from its two sides gave the structures before and after it. Those could stop at 0.05 eV/Å, so either may be a shelf and no true minimum.", "top_above_the_reactants_eV": {"rev-vdW-DF2": 2.6, "r²SCAN+rVV10": 2.76, "optB88-vdW": 2.56, "RPBE": 2.52, "range": "0.24 eV, 9% of their mean size (0.20 eV without RPBE)"}, "reaction_energy_eV": {"rev-vdW-DF2": 2.01, "r²SCAN+rVV10": 1.97, "optB88-vdW": 1.94, "RPBE": 1.67, "range": "0.34 eV, 18% of their mean size (0.07 eV without RPBE)", "signs": "agree"}, "rates": {"about": "By transition-state theory, at kT/h over the highest in free energy of the top and the two sides, with no tunnelling, diffusion or count of equivalent paths. Where two fragments meet, a constant is per site, and is to be multiplied by both coverages. The adsorbate's atoms vibrate harmonically on a rigid slab, with imaginary modes and those under 50 cm⁻¹ raised to that, which understates the entropy of what is loosely bound.", "°C": [200, 300, 400], "forward": {"rev-vdW-DF2_zero_point_change_to_the_top_eV": -0.04, "rev-vdW-DF2_prefactor_over_the_top_at_300_°C_per_s": "2.4e+13", "log10_rate_constant_per_s": {"rev-vdW-DF2": [-14.0, -9.2, -5.8], "r²SCAN+rVV10": [-15.6, -10.5, -6.9], "optB88-vdW": [-13.6, -8.8, -5.5], "RPBE": [-13.1, -8.4, -5.1], "range": [2.5, 2.1, 1.8], "range_without_RPBE": [2.0, 1.7, 1.4]}}, "backward": {"rev-vdW-DF2_zero_point_change_to_the_top_eV": -0.02, "rev-vdW-DF2_prefactor_over_the_top_at_300_°C_per_s": "2.0e+12", "log10_rate_constant_per_s": {"rev-vdW-DF2": [6.1, 7.2, 8.0], "r²SCAN+rVV10": [4.1, 5.5, 6.6], "optB88-vdW": [5.8, 6.9, 7.7], "RPBE": [3.4, 5.0, 6.1], "range": [2.7, 2.2, 1.9], "range_without_RPBE": [2.0, 1.7, 1.4]}}}, "in_rev-vdW-DF2": {"apart": {"Ti(NH)Br3*": "Ti to 1 N and 4 Ti; Br to 1 Ti (×3); N to 1 Ti", "TiBr3*": "Ti to 1 N and 4 Ti; Br to 1 Ti (×3)", "NH*": "N to 1 Ti"}, "along_the_path": {"before": {"eV_against_the_top_on_the_structures_mesh": -2.64, "parting_Ti1–N5_Å": 1.84, "bonded": "Ti to 1 N and 4 Ti; Br to 1 Ti (×3); N to 1 Ti"}, "top": {"eV_against_the_top_on_the_structures_mesh": 0.0, "parting_Ti1–N5_Å": 3.72, "bonded": "Ti to 1 N and 4 Ti; Br to 1 Ti (×3); N to 2 Ti"}, "after": {"eV_against_the_top_on_the_structures_mesh": -0.52, "parting_Ti1–N5_Å": 4.96, "bonded": "Ti to 1 N and 4 Ti; Br to 1 Ti (×3); N to 1 Ti"}}, "at_the_top": {"bonds_to_the_slab_Å": {"Ti1–N(s)": [1.95], "Ti1–Ti(s)": [2.93, 2.98, 3.07, 3.11], "Br2–Ti(s)": [2.69], "Br3–Ti(s)": [2.8], "Br4–Ti(s)": [2.73], "N5–Ti(s)": [1.84, 2.48]}, "own_bonds_Å": {"Ti1–Br2": 2.48, "Ti1–Br3": 2.47, "Ti1–Br4": 2.46, "N5–H6": 1.03}, "bader_charge_e": -1.14, "bader_charges_e": {"Ti1": 1.52, "Br2": -0.59, "Br3": -0.62, "Br4": -0.59, "N5": -1.19, "H6": 0.33}, "work_function_eV": {"clean": 3.17, "with_it": 4.2}, "d_band_centre_of_the_bonded_atoms_when_clean_eV": 0.79, "largest_move_of_a_slab_atom_Å": 0.45, "wavenumbers_cm-1": "152i 42 50 56 68 88 97 104 112 166 241 247 311 315 401 572 608 3358", "structure_Å": "Ti1 0.00 0.00 2.05; Br2 -2.38 -0.39 2.66; Br3 0.07 2.37 2.74; Br4 0.78 -2.25 2.67; N5 3.68 -0.49 1.80; H6 3.94 0.19 2.53; Ti(s) 2.28 0.48 -0.01; Ti(s) -2.05 -0.33 -0.01; Ti(s) 0.50 -2.07 -0.04; Ti(s) -0.32 2.23 -0.03; N(s) 0.10 0.08 0.10; Ti(s) 4.54 -1.09 0.29"}}, "run_times": ["a search for a fragment's poses with the learned potential PET-MAD (102 atoms): 652 s on 16 vCPUs (Intel Xeon).", "a search for a step's saddles with the learned potential PET-MAD (102 atoms): 1,297 s on 16 vCPUs (Intel Xeon).", "rev-vdW-DF2 search for a saddle and its ends in our DFT code, with the learned potential PET-MAD choosing the steps (102 atoms): 3,619 s on 16 vCPUs (Intel Xeon).", "rev-vdW-DF2 relaxation of a slab in our DFT code (96 atoms): 72 s on 16 vCPUs (Intel Xeon).", "rev-vdW-DF2 single point on a slab in our DFT code, with a search for lower electronic states, 2 runs (96 atoms): 50 to 317 s each on 16 vCPUs (AMD EPYC, Intel Xeon).", "r²SCAN+rVV10 single point on a slab in our DFT code, with a search for lower electronic states, 2 runs (96 to 102 atoms): 131 to 141 s each on 16 vCPUs (AMD EPYC).", "optB88-vdW single point on a slab in our DFT code, with a search for lower electronic states, 2 runs (96 to 102 atoms): 105 to 124 s each on 16 vCPUs (Intel Xeon).", "RPBE single point on a slab in our DFT code, with a search for lower electronic states, 2 runs (96 to 102 atoms): 39 to 47 s each on 16 vCPUs (AMD EPYC, Intel Xeon).", "searches for saddles and their ends with a learned potential, and not DFT (102 atoms): 30 s on one shared H100.", "rev-vdW-DF2 single point on a slab in our DFT code, with a search for lower electronic states (102 atoms): 520 s on 32 vCPUs (Intel Xeon).", "rev-vdW-DF2 force constants of an adsorbate by finite differences in our DFT code (102 atoms): 921 s on 16 vCPUs (AMD EPYC)."]}